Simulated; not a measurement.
{"formula": "BaBiO3", "space_group": "Fm-3m", "property": "phonon spectrum", "method": {"name": "harmonic phonons by finite displacements in r²SCAN", "program": "Our DFT code for the forces and phonopy 4.13 for the interpolation, with our own scripts for the force constants and sums", "known_error": "In our tests of r²SCAN, 11 of 136 crystals with a measured structure had an imaginary mode, and in 7 crystals whose lowest mode was at 20i to 73i cm⁻¹, VASP's lay within 9 cm⁻¹ of it."}, "notes": ["The force constants are from frozen waves at 3 distinct wavevectors, on a superlattice that is at least 12 Å across.", "The electrons are smeared by 0.15 eV, which weakens any anomaly that comes from the Fermi surface.", "The zone's boundary is listed only where a wave doubles the cell.", "In a metal an imaginary mode can depend on the functional: in our test on a compound without moments, one of about 70i cm⁻¹ in r²SCAN was a real 75 in PBEsol.", "The k-points can move a metal's low modes far: in our tests a denser mesh raised one by half in one metal, and made a large imaginary one real in another.", "The dispersion's lines are in the reciprocal axes of the conventional cell, and run from Γ up to the wave that doubles the primitive cell. A point with * is interpolated, which is least sure for the lowest branches, and can make a real mode imaginary.", "A negative frequency is an imaginary one.", "The vibrations are calculated without spin–orbit coupling, which can shift them with such heavy atoms."], "caution": "Some of these results are doubtful; see the notes after them.", "values": {"has_imaginary_modes": true, "most_imaginary_frequency_cm-1": -130, "most_imaginary_at": "Γ", "highest_frequency_cm-1": 587, "optical_frequencies_at_gamma_cm-1": [-130, -130, -130, 55, 55, 55, 66, 66, 66, 142, 142, 142, 149, 149, 149, 216, 216, 216, 281, 281, 281, 464, 464, 464, 489, 530, 530], "frequencies_at_zone_boundary_cm-1": {"X": [-109, 40, 40, 50, 50, 56, 73, 73, 95, 111, 116, 116, 120, 132, 132, 172, 172, 175, 231, 231, 248, 248, 320, 323, 456, 461, 461, 533, 534, 587], "L": [-66, -44, -44, 52, 52, 54, 54, 63, 71, 90, 90, 97, 139, 141, 141, 142, 186, 186, 235, 235, 256, 256, 304, 314, 373, 373, 503, 532, 532, 560]}, "dispersion_cm-1": {"(ζ, 0, 0)": {"ζ = 0": [-130, -130, -130, 0, 0, 0, 55, 55, 55, 66, 66, 66, 142, 142, 142, 149, 149, 149, 216, 216, 216, 281, 281, 281, 464, 464, 464, 489, 530, 530], "ζ = 1/2*": [-119, -75, -75, 45, 45, 56, 56, 61, 66, 66, 83, 107, 142, 146, 146, 157, 157, 160, 218, 218, 267, 275, 275, 303, 428, 456, 456, 525, 527, 554], "ζ = 1": [-109, 40, 40, 50, 50, 56, 73, 73, 95, 111, 116, 116, 120, 132, 132, 172, 172, 175, 231, 231, 248, 248, 320, 323, 456, 461, 461, 533, 534, 587]}, "(ζ, ζ, 0)": {"ζ = 0": [-130, -130, -130, 0, 0, 0, 55, 55, 55, 66, 66, 66, 142, 142, 142, 149, 149, 149, 216, 216, 216, 281, 281, 281, 464, 464, 464, 489, 530, 530], "ζ = 1/2*": [-70, -54, -53, 48, 54, 57, 58, 63, 76, 79, 88, 116, 123, 142, 149, 150, 169, 196, 224, 226, 261, 262, 296, 318, 380, 447, 460, 535, 537, 562], "ζ = 1": [-109, 40, 40, 50, 50, 56, 73, 73, 95, 111, 116, 116, 120, 132, 132, 172, 172, 175, 231, 231, 248, 248, 320, 323, 456, 461, 461, 533, 534, 587]}, "(ζ, ζ, ζ)": {"ζ = 0": [-130, -130, -130, 0, 0, 0, 55, 55, 55, 66, 66, 66, 142, 142, 142, 149, 149, 149, 216, 216, 216, 281, 281, 281, 464, 464, 464, 489, 530, 530], "ζ = 1/4*": [-109, -99, -99, 40, 40, 60, 60, 60, 68, 68, 74, 91, 127, 148, 148, 163, 168, 168, 217, 217, 250, 274, 274, 303, 417, 417, 481, 528, 534, 534], "ζ = 1/2": [-66, -44, -44, 52, 52, 54, 54, 63, 71, 90, 90, 97, 139, 141, 141, 142, 186, 186, 235, 235, 256, 256, 304, 314, 373, 373, 503, 532, 532, 560]}}, "density_of_states": {"bin_width_cm-1": 40, "percent_of_modes": [2, 21, 11, 11, 7, 7, 7, 5, 1, 2, 3, 4, 1, 7, 2], "percent_imaginary": 7.2}, "mean_frequency_cm-1": null, "zero_point_energy_meV_per_atom": null, "vibrational_entropy_J_per_K_mol_atoms": null, "isochoric_heat_capacity_J_per_K_mol_atoms": null}, "measured": ["Measured on BaBiO3 (monoclinic distorted perovskite, C2/m): highest zone-centre phonon 570 cm⁻¹ (Raman scattering)."], "structure": {"cell": {"a": 8.742}, "sites": [["Ba", "8c", 0.25, 0.25, 0.25], ["Bi", "4a", 0, 0, 0], ["Bi", "4b", 0.5, 0.5, 0.5], ["O", "24e", 0.2418, 0, 0]], "relaxed_in": "r²SCAN", "starting_structure": "a calculated one from the Materials Project"}, "ground_state": {"method": "r²SCAN", "program": "our DFT code", "energy_above_hull_meV_per_atom": 21, "magnetic_order": "none"}, "notes_on_the_results": {"notes": ["The imaginary modes weren't calculated again with more k-points, although too few can make one where the bands are steep.", "There are imaginary modes at 3 of the 3 wavevectors that were calculated. The lowest calculated mode is 130i cm⁻¹ at Γ. It has 100% of its kinetic energy on O. O moves furthest. So the crystal, as calculated, would distort at 0 K, unless zero-point motion prevents it. Heat can make such a structure stable, which harmonic phonons can't show.", "The sums over the modes don't count as values, since they need every mode to be real. With every imaginary mode, which is 7.2% of all, taken as a real one of the same size, the sums over the zone give a mean frequency of 210 cm⁻¹, a zero-point energy of 39.0 meV per atom, and at 298 K an entropy of 34.0 and a heat capacity of 22.2 J/(K·mol of atoms). The lowest gap in the spectrum runs from 202 to 215 cm⁻¹.", "It's calculated as a metal, without LO–TO splitting, so if the real crystal has a gap, the top of each band of modes may be too low.", "The remaining notes are on the crystal's structure and ground state.", "The crystal lies 21 meV per atom above another structure of this formula, a measured one (COD 2100570) in space group C2/m.", "The ground state's bands, in r²SCAN, touch or overlap only slightly, and that functional can close a real gap."]}, "run_times": {"this_property": ["Our DFT code, r²SCAN single point (10 atoms, 8×8×8 k-mesh): 6 s on 4 vCPUs (AMD EPYC).", "Our DFT code, r²SCAN single point, 12 runs: from 16 s (10 atoms, 8×8×8 k-mesh) to 43 s (20 atoms, 256 k-points) on 16 vCPUs (AMD EPYC), summing to 6.3 min.", "phonopy, phonon spectrum and thermal properties from given force constants (10 atoms): 2 s on 4 vCPUs (AMD EPYC).", "phonopy, phonon density of states from given force constants (10 atoms): 2 s on 4 vCPUs (AMD EPYC).", "phonopy, phonon dispersion from given force constants (10 atoms): 1 s on 4 vCPUs (AMD EPYC).", "Together these used 1.7 vCPU-hours."]}}